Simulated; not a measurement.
{"formula": "MgSi(BO3)2", "space_group": "R-3", "property": "refractive index and optical absorption", "method": {"name": "r²SCAN by independent particles, moved to HSE06's gap, without excitons, local fields, phonons or spin–orbit coupling", "program": "dft", "known_error": "In our tests on 54 crystals with direct gaps over 1.2 eV, it missed the refractive index measured below the gap by 3% on average, while Abbe numbers were about a quarter too high, and absorption near the edge was often only half the measured."}, "notes": ["The onsets share the error of HSE06's gap. In our tests on 19 crystals other than halides to which it gave over 6 eV, HSE06 missed the measured gap, mostly an edge of absorption, by 0.65 eV on average, and was usually too narrow.", "Coordinates of k are in the reciprocal axes of the conventional cell.", "The remaining notes are on the crystal's structure and ground state.", "The gap in r²SCAN is typically 20 to 30% too narrow, by our tests."], "values": {"refractive_index_at_long_wavelengths": 1.7, "electronic_permittivity": 2.88, "refractive_index_at_589_nm": 1.71, "refractive_index_at_589_nm_by_polarisation": {"across c": 1.73, "along c": 1.66}, "birefringence_at_long_wavelengths": 0.073, "birefringence_at_589_nm": 0.076, "abbe_number": 90, "onset_of_direct_absorption_at_1_per_μm_eV": 8.16, "onset_above_band_gap_eV": 0.37, "onset_of_direct_absorption_at_10_per_μm_eV": 9.12, "direct_absorption_at_589_nm_per_μm": 0, "efficiency_of_an_ideal_solar_cell_0.5_μm_thick_by_direct_absorption_percent": 0.0}, "structure": {"cell": {"a": 4.486, "c": 14.096}, "sites": [["Mg", "3a", 0, 0, 0], ["Si", "3b", 0, 0, 0.5], ["B", "6c", 0, 0, 0.2388], ["O", "18f", 0.0106, 0.3794, 0.9079]], "relaxed_in": "r²SCAN", "starting_structure": "a calculated one from the Alexandria database"}, "ground_state": {"method": "r²SCAN", "program": "dft", "energy_above_hull_meV_per_atom": 61, "magnetic_order": "none"}, "notes_on_the_results": {"notes": ["Every transition is moved up by 1.12 eV, which makes the least direct gap 8.05 eV, as in HSE06. The band gap in HSE06 is 7.80 eV, and without phonons nothing is absorbed between the two.", "The transition across r²SCAN's least direct gap, at a point near k = (0.02, 0.01, 0.86), is weak: its Kane energy 2|p|²/m is 0.11 eV, as a mean over polarisations (0.17 across c and 0.00 along c). The first transition at that point whose mean Kane energy is 1 eV or more lies 1.95 eV higher.", "Some polarisation reaches 1 per μm at 8.12 eV, and at 8.66 eV all of them do, a spread of 0.54 eV. By axis, it is first reached at 8.12 eV across c and 8.66 eV along c.", "Up to 15 eV, the mean ε₂, smoothed by 0.1 eV, has peaks of 3.6 at 10.3 eV and 3.3 at 10.8 eV."]}, "run_times": {"this_property": ["HSE06 single point with band energies (10 atoms, 81 k-points, bands at 5 k-points): 13 s on 16 vCPUs (AMD EPYC).", "r²SCAN single point with independent-particle optics (10 atoms, 200 k-points, 53 bands, k·p interpolation between the k-points): 20 s on 4 vCPUs (AMD EPYC).", "r²SCAN single point with independent-particle optics (10 atoms, 200 k-points, 1 k-point for the optics, 18 empty bands): 7 s on 4 vCPUs (AMD EPYC).", "Together these used 5.3 vCPU-minutes."]}}